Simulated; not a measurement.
{"formula": "Cu5AgAu6", "space_group": "Immm", "property": "Mössbauer parameters", "of": {"nucleus": "197Au"}, "method": {"name": "r²SCAN", "program": "dft", "known_error": "Those of linear gold(I) were 11 to 38% too small, and those of square-planar gold(III) up to 1.9 mm/s off, most of all where the measured one is near zero."}, "notes": ["Spin–orbit coupling is left out, which can move the gradients at and beside Au. In our tests it moved some heavy elements' by next to nothing, and Bi's in Bi₂Se₃ by over half."], "caution": "Some of these results are doubtful; see the notes after them.", "structure": {"cell": {"a": 4.061, "b": 7.316, "c": 12.136}, "sites": [["Cu", "2a", 0, 0, 0], ["Cu", "4i", 0, 0, 0.3374], ["Cu", "4j", 0.5, 0, 0.1739], ["Ag", "2d", 0.5, 0, 0.5], ["Au", "4h", 0, 0.269, 0.5], ["Au", "8l", 0, 0.2385, 0.1693]], "relaxed_in": "r²SCAN", "starting_structure": "a calculated one from the Alexandria database"}, "values": {"sites": {"Au1": {"isomer_shift_mm_per_s": null, "quadrupole_splitting_mm_per_s": 0.5, "Vzz_1e21_V_per_m2": 4.66, "asymmetry": 0.36, "Vzz_axis": "along b"}, "Au2": {"isomer_shift_mm_per_s": null, "quadrupole_splitting_mm_per_s": 0.67, "Vzz_1e21_V_per_m2": 6.35, "asymmetry": 0.12, "Vzz_axis": "along b"}}}, "ground_state": {"method": "r²SCAN", "program": "dft", "energy_above_hull_meV_per_atom": 16, "magnetic_order": "none"}, "notes_on_the_results": {"notes": ["The parameters are for atoms at rest. Velocities are for the γ ray of 77.3 keV. The splitting has the sign of eQVzz, for the ground level's tabulated quadrupole moment Q of +547 mb (Stone, IAEA, INDC(NDS)-0833, 2021). A site's number counts its element's sites in the structure's order.", "At Au1 the isomer shift comes out as +1.25 mm/s.", "At Au1, a coarser mesh of k-points changes the quadrupole splitting by 0.05 mm/s.", "At Au2 the isomer shift comes out as +1.35 mm/s.", "At Au2, a coarser mesh of k-points changes the quadrupole splitting by 0.05 mm/s.", "By Löwdin's projections in the DFT code, Au1's d orbitals hold 9.77 electrons, and dxy + dx²−y² − (dxz + dyz)/2 − dz² is −0.01, with z along the axis of Vzz; Au2's d orbitals hold 9.76 electrons, and dxy + dx²−y² − (dxz + dyz)/2 − dz² is −0.01, with z along the axis of Vzz. These counts move charge from anions to cations, so they compare only between sites with like neighbours, and to about 0.03 electron. A positive imbalance makes Vzz more positive, but uneven p orbitals, which aren't counted, often outweigh it.", "The isomer shift is against a source in Pt, from the density at the nucleus by a straight line that is fitted to the measured shifts of 12 sites. It misses those by nearly a fifth of their range, so the shift isn't given as a value."]}, "run_times": {"this_property": ["r²SCAN single point with electric field gradients (12 atoms, 1,080 k-points): 87 s on 4 vCPUs (Intel Xeon).", "r²SCAN single point with electric field gradients on a coarser k-mesh as a check (12 atoms, 480 k-points): 48 s on 4 vCPUs (Intel Xeon).", "r²SCAN single point (12 atoms, 480 k-points): 42 s on 4 vCPUs (AMD EPYC).", "Together these used 12 vCPU-minutes."]}}